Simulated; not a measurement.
{"formula": "K3GdF6", "space_group": "P2_1/c", "property": "the optical frequencies, with the atoms that move in each", "method": {"name": "lattice dynamics at Γ, starting from the crystal as relaxed in r²SCAN", "program": "our DFT code", "run_in": "r²SCAN", "as_run": ["Our DFT code calculated the vibrations at Γ from displacements in r²SCAN, for the relaxed crystal, in its magnetic order."], "in_general": "The harmonic frequencies at the zone centre of the primitive cell are calculated in the ground state's own method and magnetic order, for a metal or an insulator. They leave out the longitudinal shift, anharmonicity and the rest of the zone, so they can't show that a crystal is stable. Against 15 or more crystals' measurements, r²SCAN's and HSE06's highest frequency was typically 2 or 3% off, more if soft. Our DFT code gives the force constants, or VASP the forces on displaced atoms, from which our own scripts take them. The scripts impose the crystal's symmetry and the acoustic sum rule, and find the modes."}, "notes": ["Our DFT code calculated the vibrations at Γ from displacements in r²SCAN, for the relaxed crystal, in its magnetic order."], "values": {"lowest_optical_vibration_at_Γ_in_cm⁻¹": 26, "highest_vibration_at_Γ_without_the_longitudinal_shift_in_cm⁻¹": 459}, "structure": {"cell": {"a": 6.335, "b": 6.612, "c": 10.871, "beta": 124.03}, "sites": [["K", "2a", 0, 0, 0], ["K", "4e", 0.2208, 0.0566, 0.7422], ["Gd", "2d", 0.5, 0, 0.5], ["F", "4e", 0.1645, 0.1798, 0.4474], ["F", "4e", 0.2467, 0.7296, 0.4203], ["F", "4e", 0.3984, 0.0671, 0.2728]], "relaxed_in": "r²SCAN", "starting_structure": "a calculated one from the Materials Project"}, "notes_on_the_results": {"notes": ["Optical vibrations at Γ in cm⁻¹, each with the element that has the largest share of its kinetic energy: 26 (49% F), 33 (56% F), 49 (63% F), 53 (79% F), 62 (58% Gd), 68 (42% Gd), 72 (81% F), 75 (70% K), 83 (65% F), 88 (54% K), 100 (61% F), 101 (62% F), 103 (67% K), 104 (86% K), 106 (49% K), 106 (67% K), 117 (57% F), 118 (59% K), 125 (57% K), 132 (60% K), 132 (37% K), 132 (71% F), 144 (42% K), 145 (59% K), 147 (68% K), 150 (57% K), 154 (49% K), 155 (52% F), 157 (54% K), 163 (45% K), 166 (54% F), 172 (73% K), 182 (74% F), 183 (71% F), 192 (86% F), 197 (54% F), 204 (99% F), 206 (53% F), 211 (67% F), 212 (99% F), 213 (48% F), 214 (86% F), 218 (90% F), 231 (72% F), 235 (99% F), 343 (86% F), 347 (84% F), 349 (84% F), 357 (100% F), 364 (83% F), 366 (100% F), 368 (100% F), 370 (84% F), 378 (82% F), 392 (99% F), 456 (100% F), 459 (100% F). In a polar crystal these are the transverse frequencies.", "Each element's frequency in cm⁻¹, if one of its atoms moved in every primitive cell, all in step, with the other atoms held, as a root mean square over sites and directions: K 137, Gd 171 and F 249. The root mean square of all the frequencies at Γ, with the three acoustic ones as zero, is 214 cm⁻¹."]}, "run_times": {"this_calculation": ["Our DFT code, r²SCAN finite-difference Γ-point phonons with their ground state (20 atoms, 24 k-points, spin-polarised): 18 min on 16 vCPUs (Intel Xeon)."]}}